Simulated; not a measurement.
{"formula": "CaCoSn2", "space_group": "Cmcm", "property": "electric field gradients and quadrupole couplings", "method": {"name": "r²SCAN", "program": "dft", "known_error": "In our tests on 74 crystals, none a known magnet or with a U, 83 quadrupole couplings lay typically 10% from the measured ones, but small ones can be far off, and in four salts with nearly degenerate d orbitals Fe's Mössbauer splittings were mostly 1.6 to 3 times too large."}, "notes": ["The gradients are for atoms at rest. Vzz is the tensor's principal value of largest size. A coupling is the size of eQVzz/h, for the isotope's tabulated quadrupole moment Q (Stone, IAEA, INDC(NDS)-0833, 2021).", "Spin–orbit coupling is left out, which can move the gradients at and beside Sn. In our tests it moved some heavy elements' by next to nothing, and Bi's in Bi₂Se₃ by over half.", "The gradients are those of the magnetic state, whose order, uneven filling of the orbitals or slight distortion can give a site a gradient or an asymmetry that the structure's symmetry forbids. Where it makes a site's atoms differ, the largest is given. An NQR line leaves out the hyperfine field of that order, which would split it.", "The remaining notes are on the crystal's structure and ground state.", "r²SCAN puts the magnetic metals Cr, Fe and Co too low in energy beside many of their compounds, so one that has been made can seem unstable, most of all where that element is among its competing phases."], "caution": "Some of these results are doubtful; see the notes after them.", "values": {"sites": {"Ca": {"Vzz_1e21_V_per_m2": -2.03, "asymmetry": 0.8, "isotope": "43Ca", "quadrupole_coupling_size_MHz": 2.01, "highest_NQR_line_MHz": 0.401}, "Co": {"Vzz_1e21_V_per_m2": -4.14, "asymmetry": 0.53, "Vzz_axis": "along a", "isotope": "59Co", "quadrupole_coupling_size_MHz": 42.0, "highest_NQR_line_MHz": 8.75}, "Sn": {"Vzz_1e21_V_per_m2": 14.9, "asymmetry": 0.29}}}, "structure": {"cell": {"a": 4.197, "b": 11.048, "c": 7.338}, "sites": [["Ca", "4c", 0, 0.0615, 0.25], ["Co", "4c", 0, 0.7871, 0.25], ["Sn", "8f", 0, 0.3491, 0.049]], "relaxed_in": "r²SCAN", "starting_structure": "a calculated one from the Alexandria database"}, "ground_state": {"method": "r²SCAN", "program": "dft", "energy_above_hull_meV_per_atom": 105, "magnetic_order": "antiferromagnetic"}, "notes_on_the_results": {"notes": ["By Löwdin's projections, Co's d orbitals hold 8.06 electrons, and dxy + dx²−y² − (dxz + dyz)/2 − dz² is −0.13, with z along the axis of Vzz. These counts move charge from anions to cations, so they compare only between sites with like neighbours, and to about 0.03 electron. A positive imbalance makes Vzz more positive, but uneven p orbitals, which aren't counted, often outweigh it.", "At Ca and Sn, a coarser mesh of k-points may change the gradient by up to a quarter, or by 0.04 × 10²¹ V/m² where it is small.", "The remaining notes are on the crystal's structure and ground state.", "Only some starts reach its moments, and DFT often gives such a metal moments that the real one lacks, so this one's may not be real."]}, "run_times": {"this_property": ["r²SCAN single point with electric field gradients, 2 runs (16 atoms, spin-polarised): 70 s (270 k-points) and 1.9 min (528 k-points) on 16 vCPUs (AMD EPYC).", "r²SCAN single point (16 atoms, 270 k-points, spin-polarised): 78 s on 16 vCPUs (AMD EPYC).", "Together these used 70 vCPU-minutes."]}}